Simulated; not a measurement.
{"formula": "La2Rh2Ga3", "space_group": "C2/m", "property": "Bader charges", "method": {"name": "r²SCAN, with Bader's analysis of the density", "program": "our DFT code", "known_error": "In our tests on over 100 crystals, our DFT code's and VASP's mean charges of an element differed by 0.01 e in the median, and by about 0.3 e at most, in perchlorates, where our DFT code's match a calculation with all the electrons."}, "notes": ["A Bader charge is not an oxidation state: in a salt it's usually smaller, and in an alloy it also counts how the atoms share the space.", "Our own script averages the atoms' charges, and gives any maximum of the density on a bond between two like atoms of a non-metal or metalloid to those atoms.", "Electrons between the atoms, as in an electride, count as an atom's unless the density has a maximum there."], "structure": {"cell": {"a": 10.422, "b": 4.182, "c": 7.344, "beta": 116.17}, "sites": [["La", "4i", 0.3586, 0, 0.234], ["Rh", "4i", 0.374, 0, 0.7901], ["Ga", "2a", 0, 0, 0], ["Ga", "4i", 0.1459, 0, 0.4402]], "relaxed_in": "r²SCAN", "starting_structure": "a calculated one from the Alexandria database"}, "values": {"mean_charges_e": {"La": 1.35, "Rh": -1.14, "Ga": -0.14}, "mean_basin_volumes_Å3": {"La": 22.7, "Rh": 21.6, "Ga": 18.3}}, "ground_state": {"method": "r²SCAN", "program": "our DFT code", "energy_above_hull_meV_per_atom": 61, "magnetic_order": "none"}, "run_times": {"this_property": ["Our DFT code, r²SCAN single point with Bader charges (7 atoms, 672 k-points): 15 s on 16 vCPUs (AMD EPYC)."]}}